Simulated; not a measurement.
{"formula": "Cs3AgMn2Br9", "space_group": "P-3m1", "property": "magnetocrystalline anisotropy and orbital moments", "method": {"name": "r²SCAN with spin–orbit coupling, by second variation with a local stand-in for r²SCAN's exchange–correlation kernel in the spins' response", "program": "dft", "known_error": "On 20 ferromagnetic metals in our tests, given their measured structures and orders, it had the measured easy direction for 15 and the anisotropy constant within a factor of two for 10, but another order can reverse its sign."}, "notes": ["The finest k-mesh has 800 points, with 247 empty bands and a smearing of 0.1 eV.", "An element's sites are numbered as they come in the structure.", "The remaining notes are on the crystal's structure and ground state.", "r²SCAN+U+rVV10 can choose the wrong magnetic order, or give one to a crystal that really has none."], "caution": "The crystal's structure or ground state is in some doubt; see the notes after the results.", "values": {"anisotropy_constant_MJ_per_m3": null}, "structure": {"cell": {"a": 7.582, "c": 9.299}, "sites": [["Cs", "1a", 0, 0, 0], ["Cs", "2d", "1/3", "2/3", 0.3368], ["Ag", "1b", 0, 0, 0.5], ["Mn", "2d", "1/3", "2/3", 0.8319], ["Br", "3e", 0.5, 0, 0], ["Br", "6i", 0.1701, 0.8299, 0.6727]], "relaxed_in": "r²SCAN+U+rVV10 (U = 1.7 eV on Mn)", "starting_structure": "a calculated one from the Alexandria database"}, "ground_state": {"method": "r²SCAN+U+rVV10", "program": "dft", "energy_above_hull_meV_per_atom": 19, "magnetic_order": "ferromagnetic"}, "notes_on_the_results": {"notes": ["None of the figures below is given as a value, since it is an oxide or a halide that comes out as a metal, which is often false and then spoils the anisotropy.", "Spin–orbit coupling is added to the collinear state by second variation. In r²SCAN the spin moments within atomic spheres are Ag −0.11, Mn 4.30 μB. This calculation leaves out the U, so its moments and gap differ from the ground state's. The net spin moment gives μ₀M = 0.23 T.", "The easy axis comes out as c. Spins at right angles to it, along a, cost 0.0015 meV per magnetic atom more, so K = 0.0010 MJ/m³, to within about 0.0055 from the k-points and their smearing.", "Orbital moments within atomic spheres, in second variation, with the spins along c and then along a, and positive where parallel to the atom's spin: Ag 0.014 and 0.015; Mn 0.013 and 0.012; Br1 −0.002 and −0.003; Br2 0.004 and 0.003 μB.", "The remaining notes are on the crystal's structure and ground state.", "The ground state's Fermi level lies about 0.5 eV below a gap of about 1.8 eV, with 1 hole between them for every 15 atoms.", "The crystal comes out as a metal with its U, which suits insulators: a U favours moments, and an order of charges or orbitals that would open a gap can be missed."]}, "run_times": {"this_property": ["r²SCAN single point with force-theorem magnetic anisotropy, 2 runs (15 atoms, 100 k-points, spin-polarised): 77 s and 4.7 min (800-point k-mesh for the non-self-consistent bands) on 16 vCPUs (Intel Xeon).", "pymatgen, Ewald sums of magnetic dipoles: 1 s on 4 vCPUs (Intel Xeon).", "Together these used 95 vCPU-minutes."]}}